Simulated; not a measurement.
{"formula": "MgZn6Ga12", "space_group": "R-3", "property": "orbital make-up of the electronic states", "method": {"name": "r²SCAN, with Löwdin's projections of the states", "program": "our DFT code", "known_error": "In our tests on 61 crystals, our DFT code and VASP agreed within 0.05 eV on a centre and 1 point on a share nine times in ten, but another choice of orbitals often changes a share by 10 to 60% of itself, and typically moves a centre by 0.1 eV, or by 0.3 for an early metal's d and 0.7 for a metal's p."}, "notes": ["Our DFT code projects the states on free atoms' orbitals, made orthogonal by Löwdin's method, and our own script averages over energy, so counts and shares are approximate.", "A shell's centre is the mean energy of the middle 80% of its filled states, over all its element's atoms, and its marks are the means around their 10% and 90% points. Its count includes its share of the bonds, so a formally empty shell has one too.", "In our tests against measurement (in arXiv:1505.05245 and arXiv:2007.11150), r²SCAN put the d states of Zn and Cd 1.6 to 3.2 eV too high.", "Energies are from the Fermi level, and states are counted down to −17 eV. A shell may have gaps between its marks, so its centre is a mean and needn't be a level. Weight in a distant band can pull a mark far out, and the centre too.", "Densities of states are of both spins, and are converged to about 5%, except beside narrow peaks and in dips. Those at the Fermi level are averaged over about 0.1 eV, so beside a steep edge they take in its tail.", "The rest of the states lies in shells that aren't named, such as most elements' outer s, or in no orbital, as between the atoms. Most metals' empty p shells aren't projected on, so their neighbours' counts and shares take in part of that weight."], "structure": {"cell": {"a": 10.966, "c": 9.75}, "sites": [["Mg", "3a", 0, 0, 0], ["Zn", "18f", 0.0291, 0.1511, 0.6973], ["Ga", "18f", 0.0642, 0.4652, 0.6032], ["Ga", "18f", 0.0687, 0.4617, 0.1036]], "relaxed_in": "r²SCAN", "starting_structure": "a calculated one from the Alexandria database"}, "values": {"filled_shells": {"Zn 3d": {"electrons_per_atom": 9.9, "centre_eV": -7.8, "lower_mark_eV": -8.2, "upper_mark_eV": -7.4}, "Ga 4s": {"electrons_per_atom": 1.3, "centre_eV": -6.05, "lower_mark_eV": -10.0, "upper_mark_eV": -1.6}, "Ga 4p": {"electrons_per_atom": 2.3, "centre_eV": -3.79, "lower_mark_eV": -8.7, "upper_mark_eV": -0.7}}, "states_at_the_fermi_level_per_eV_per_atom": 0.31, "mean_states_per_eV_per_atom_in_ranges_from_the_fermi_level": {"−1.5 to 0 eV": 0.34, "−0.3 to 0 eV": 0.32, "0 to 0.3 eV": 0.31, "0 to 1.5 eV": 0.32}, "shares_at_the_fermi_level_percent": {"Ga 4p": 65, "Ga 4s": 17, "Zn 3d": 1, "the rest": 17}, "states_at_the_fermi_level_per_eV_per_atom_of_its_element": {"Zn 3d": 0.012, "Ga 4s": 0.086, "Ga 4p": 0.32}}, "ground_state": {"method": "r²SCAN", "program": "our DFT code", "energy_above_hull_meV_per_atom": 92, "magnetic_order": "none"}, "notes_on_the_results": {"notes": ["Within 1.5 eV of the Fermi level the density of states, per eV and atom and averaged over about 0.1 eV, is highest (0.37) at −1.40 eV. Within 1.5 eV of the Fermi level it is lowest (0.30) at +0.10 eV."]}, "run_times": {"this_property": ["Our DFT code, r²SCAN single point with density of states (19 atoms, 5×5×5 k-mesh, 10×10×10 k-mesh for the density of states): 48 s on 16 vCPUs (AMD EPYC)."]}}